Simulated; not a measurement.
{"material": "amorphous SiO₂/largely crystalline HfO₂ with an oxide layer of 50% Ge and 50% La", "family": "dipole layers between amorphous silica and largely crystalline hafnia", "design": {"dopant": "Ge", "codopant": "La", "share": 50}, "added_cations_1e14_per_cm2": {"Ge": 3.63, "La": 3.63}, "method": "Learned potentials made this structure. NEP89 quenched the two films, and PET-MAD relaxed them, and then, with every mass set to 25 u, melted the middle of the stack at 5000 K, held it at 3200 K for 4.5 ps, cooled it to 1400 K in 9 ps and then to 100 K, and relaxed it. r²SCAN at 500 eV (PAW, Γ point, dipole correction) then relaxed it for up to 12 steps, towards 0.12 eV/Å. Atoms tagged 0 stayed where the potentials put them, and those tagged 2 moved as one body. The undoped stacks' and crystalline oxides' values were calculated beforehand in the DFT code, with the same PAW files. A threshold shift is the vacuum step of a blank, which is the same stack with a layer of HfO₂, less this stack's.", "check_against_measurements": "This method missed its check: for six elements, differences between mean shifts were 0.32 V off, where 0.25 was allowed and predicting no change gives 0.44. That supports a large change's direction, and not its size. The other quantities are unchecked. No measured shift was compared for Ge.", "limits": "There is no silicon channel, gate metal or fixed charge, and the layer was put at the interface by hand. The potentials have no explicit long-range electrostatics. PET-MAD's energies favour large dipoles more than r²SCAN's do, so it probably exaggerates differences between layers. The slab's free faces can set its gap. The melt's height is fixed by an assumed volume for each oxide, which the added thickness mostly repeats.", "note": "This is one small glass. Its step scatters from glass to glass by 0.6 to 1.2 V, depending on the layer, so only the mean of many is a prediction. A state's shares are as the DFT code divides it among the atoms, and another division would give other shares.", "zero_of_the_shifts": "The blank only adds HfO₂ to HfO₂, which should shift nothing, yet its vacuum step lies 0.26 ± 0.05 V from that of the stack with no layer, for an unknown cause. So the zero of these shifts is unsure by about that much, and those from the blank were mostly more negative than the measured ones.", "threshold_shift_of_all_cells_V": {"mean": -0.325, "standard_error": 0.071, "cells": 128, "mean_from_the_stack_with_no_layer": -0.06}, "r2SCAN": {"vacuum_step_hafnia_less_silica_eV": -2.084, "slab_gap_eV": 3.942, "highest_filled_state_shares": {"Si": 0.02, "O": 0.95, "Hf": 0.01, "Ge": 0.0, "La": 0.02}, "lowest_empty_state_shares": {"Si": 0.0, "O": 0.42, "Hf": 0.57, "Ge": 0.0, "La": 0.0}, "threshold_shift_V": 0.479, "largest_force_left_eV_per_angstrom": 0.077, "dopants": {"Ge": {"effective_coordination_number": 4.13, "oxygen_bond_angstrom": 1.769, "share_of_its_oxygens_on_Si": 0.41, "share_of_its_oxygens_on_Hf": 0.47}, "La": {"effective_coordination_number": 4.88, "oxygen_bond_angstrom": 2.386, "share_of_its_oxygens_on_Si": 0.37, "share_of_its_oxygens_on_Hf": 0.68}}, "Si_O_Si_bridges": 40, "oxygens_on_one_Si": 17, "O_O_bonds": 0}, "structure_from_the_learned_potentials": {"cell_angstrom": [10.5, 10.5, 30.0], "elements": "Si Si O O Si O O Si O Si Si Si O O O O Si Si O O O O Si O O O O O Si O Si O O O O O Si O Si O Si O O O O O O O O O Si O Si Si Si Si O Si O O O O O Si Si O O O O O O Si O Hf O Hf O O O O O O O O O Hf O Hf Hf O O O O O O Hf Hf O Hf Hf O O O O O O Hf Hf O Hf Hf Hf O O Hf O Hf O O Hf O Hf O O Hf Hf O Hf O O O O O O Hf O O O O Hf O Hf O O O O Ge O Ge La La O O O O O O O Ge O Ge O La La O O", "tags": "0110000100011010001011010101101001010110101110000001011100011110110101012221211111212112122112121111211222211121222122222222121122211122112211111111111111111111111111", "positions_angstrom": [[4.136, 7.156, 6.649], [7.136, 9.81, 12.83], [7.528, 2.032, 10.983], [8.192, 3.64, 8.967], [0.783, 10.255, 6.301], [3.46, 0.611, 9.333], [5.888, 6.121, 8.868], [4.402, 6.115, 11.897], [10.328, 5.417, 8.246], [1.398, 2.364, 6.794], [1.23, 7.497, 6.22], [7.485, 5.686, 12.134], [10.252, 7.999, 12.402], [1.045, 3.868, 6.37], [2.524, 2.744, 10.371], [9.166, 0.664, 9.166], [3.33, 0.616, 7.726], [4.938, 7.411, 9.264], [10.044, 7.237, 17.996], [4.761, 0.127, 7.186], [6.162, 2.556, 13.186], [6.638, 7.394, 17.213], [5.347, 4.935, 7.845], [3.191, 0.615, 11.942], [4.253, 4.158, 8.755], [8.288, 9.474, 11.713], [7.31, 9.97, 7.402], [1.12, 6.322, 10.292], [9.108, 8.108, 11.254], [4.71, 5.647, 6.53], [8.491, 3.225, 10.488], [0.608, 2.029, 8.175], [0.932, 1.259, 5.665], [1.035, 0.602, 10.377], [3.703, 7.352, 8.208], [3.618, 4.857, 11.202], [5.804, 9.42, 7.47], [5.033, 2.576, 10.809], [9.035, 4.674, 14.819], [8.168, 1.87, 7.02], [10.474, 1.511, 9.571], [9.794, 10.191, 6.897], [6.708, 8.522, 13.747], [5.998, 0.211, 12.069], [1.121, 7.743, 15.527], [0.265, 6.257, 5.777], [1.03, 7.616, 7.849], [5.348, 8.243, 6.402], [2.071, 10.156, 7.319], [5.714, 8.797, 8.974], [7.937, 3.423, 7.394], [10.027, 2.728, 10.545], [8.584, 0.428, 7.644], [2.555, 1.122, 10.556], [3.895, 3.601, 10.239], [2.493, 8.623, 15.498], [6.418, 3.913, 7.217], [10.377, 4.962, 6.684], [2.784, 7.264, 5.792], [4.493, 7.327, 10.804], [2.757, 9.046, 13.94], [8.306, 4.485, 11.461], [3.72, 7.84, 16.22], [0.256, 6.779, 9.014], [6.115, 1.82, 11.738], [7.906, 7.014, 11.382], [2.973, 2.084, 7.096], [9.637, 7.839, 9.711], [0.846, 8.879, 5.45], [8.728, 3.238, 14.088], [8.918, 4.305, 6.439], [2.816, 1.014, 16.24], [3.572, 0.346, 24.486], [10.192, 7.344, 23.023], [6.058, 2.094, 22.723], [9.534, 5.256, 19.902], [6.056, 5.593, 22.73], [1.22, 1.72, 18.932], [3.306, 0.484, 20.289], [9.232, 9.03, 19.516], [0.339, 4.891, 18.397], [6.688, 9.587, 18.652], [0.807, 9.092, 22.73], [1.251, 9.386, 19.274], [0.804, 5.595, 22.736], [8.374, 8.606, 17.644], [10.098, 4.098, 16.078], [2.279, 2.095, 24.115], [0.416, 6.005, 16.452], [8.82, 3.843, 24.491], [8.781, 2.099, 22.527], [6.002, 2.21, 18.843], [7.079, 7.579, 20.244], [3.534, 2.101, 22.531], [8.349, 0.703, 20.241], [10.192, 3.844, 23.02], [1.927, 1.881, 20.771], [1.991, 7.091, 19.933], [10.018, 0.478, 19.103], [7.47, 9.486, 20.756], [6.057, 9.093, 22.727], [1.663, 2.114, 16.339], [9.906, 3.702, 20.93], [3.532, 9.092, 22.534], [3.57, 3.843, 24.489], [8.778, 5.593, 22.534], [2.278, 5.593, 24.119], [2.982, 8.875, 20.387], [4.45, 7.31, 20.811], [5.624, 7.607, 18.966], [2.278, 9.092, 24.118], [6.952, 6.964, 15.168], [8.82, 0.346, 24.481], [8.819, 7.344, 24.493], [7.527, 9.092, 24.115], [4.986, 4.101, 20.898], [10.195, 0.344, 23.014], [6.379, 3.842, 24.54], [3.529, 5.593, 22.533], [7.529, 2.095, 24.111], [3.569, 7.343, 24.488], [4.945, 0.344, 23.016], [6.382, 0.346, 24.54], [1.129, 3.842, 24.546], [0.401, 3.024, 17.579], [7.527, 5.592, 24.118], [7.789, 4.72, 19.232], [5.033, 0.508, 18.958], [1.132, 0.345, 24.541], [1.129, 7.346, 24.55], [6.379, 7.344, 24.543], [8.006, 5.295, 15.99], [5.791, 0.18, 20.921], [9.276, 2.194, 18.228], [4.941, 3.843, 23.015], [8.781, 9.09, 22.532], [10.305, 5.683, 14.424], [10.056, 7.035, 20.834], [0.807, 2.096, 22.727], [4.942, 7.342, 23.017], [6.853, 2.235, 15.945], [3.521, 5.308, 20.416], [0.332, 0.565, 21.015], [0.849, 0.552, 13.616], [3.487, 1.103, 14.735], [4.186, 9.002, 18.843], [0.34, 7.913, 19.507], [5.89, 5.548, 12.18], [7.397, 2.106, 14.346], [10.016, 9.653, 14.665], [7.388, 2.749, 20.578], [9.469, 10.14, 17.119], [4.404, 5.895, 18.383], [3.476, 6.495, 13.122], [7.897, 0.408, 13.903], [5.282, 5.608, 15.751], [7.895, 5.729, 13.712], [2.309, 5.407, 16.515], [3.88, 6.133, 16.632], [3.946, 1.049, 17.373], [2.539, 0.271, 13.512], [8.61, 7.966, 15.705], [1.278, 6.236, 12.485], [6.515, 3.94, 17.316], [2.249, 3.836, 20.45], [2.088, 10.007, 16.266]]}, "structure_after_r2SCAN": {"cell_angstrom": [10.5, 10.5, 30.0], "elements": "Si Si O O Si O O Si O Si Si Si O O O O Si Si O O O O Si O O O O O Si O Si O O O O O Si O Si O Si O O O O O O O O O Si O Si Si Si Si O Si O O O O O Si Si O O O O O O Si O Hf O Hf O O O O O O O O O Hf O Hf Hf O O O O O O Hf Hf O Hf Hf O O O O O O Hf Hf O Hf Hf Hf O O Hf O Hf O O Hf O Hf O O Hf Hf O Hf O O O O O O Hf O O O O Hf O Hf O O O O Ge O Ge La La O O O O O O O Ge O Ge O La La O O", "tags": "0110000100011010001011010101101001010110101110000001011100011110110101012221211111212112122112121111211222211121222122222222121122211122112211111111111111111111111111", "positions_angstrom": [[4.136, 7.156, 6.649], [7.247, 9.947, 12.776], [7.582, 2.096, 11.004], [8.192, 3.64, 8.967], [0.783, 10.255, 6.301], [3.46, 0.611, 9.333], [5.888, 6.121, 8.868], [4.512, 6.122, 11.916], [10.328, 5.417, 8.246], [1.398, 2.364, 6.794], [1.23, 7.497, 6.22], [7.594, 5.756, 12.086], [10.312, 8.162, 12.329], [1.045, 3.868, 6.37], [2.548, 2.772, 10.368], [9.166, 0.664, 9.166], [3.33, 0.616, 7.726], [4.938, 7.411, 9.264], [10.258, 7.358, 17.955], [4.761, 0.127, 7.186], [6.28, 2.689, 13.177], [6.875, 7.58, 17.102], [5.347, 4.935, 7.845], [3.262, 0.64, 11.884], [4.253, 4.158, 8.755], [8.337, 9.589, 11.61], [7.31, 9.97, 7.402], [1.129, 6.343, 10.287], [9.146, 8.208, 11.192], [4.71, 5.647, 6.53], [8.547, 3.269, 10.478], [0.608, 2.029, 8.175], [0.932, 1.259, 5.665], [1.047, 0.61, 10.384], [3.703, 7.352, 8.208], [3.677, 4.887, 11.236], [5.804, 9.42, 7.47], [5.072, 2.638, 10.819], [9.259, 4.809, 14.706], [8.168, 1.87, 7.02], [10.48, 1.503, 9.566], [9.794, 10.191, 6.897], [6.907, 8.667, 13.733], [6.047, 0.315, 12.097], [1.307, 7.957, 15.587], [0.265, 6.257, 5.777], [1.03, 7.616, 7.849], [5.348, 8.243, 6.402], [2.071, 10.156, 7.319], [5.714, 8.797, 8.974], [7.937, 3.423, 7.394], [10.063, 2.732, 10.531], [8.584, 0.428, 7.644], [2.564, 1.151, 10.539], [3.914, 3.634, 10.253], [2.69, 8.806, 15.492], [6.418, 3.913, 7.217], [10.377, 4.962, 6.684], [2.784, 7.264, 5.792], [4.522, 7.332, 10.812], [2.825, 9.166, 13.898], [8.414, 4.577, 11.389], [3.949, 8.0, 16.129], [0.256, 6.779, 9.014], [6.165, 1.918, 11.752], [7.95, 7.121, 11.367], [2.973, 2.084, 7.096], [9.66, 7.878, 9.665], [0.846, 8.879, 5.45], [8.925, 3.383, 13.954], [8.918, 4.305, 6.439], [3.174, 1.197, 16.139], [3.844, 0.571, 24.357], [10.464, 7.569, 22.893], [6.33, 2.32, 22.593], [9.798, 5.482, 19.726], [6.328, 5.819, 22.6], [1.509, 1.91, 18.797], [3.589, 0.697, 20.162], [9.513, 9.223, 19.405], [0.596, 5.038, 18.23], [6.96, 9.779, 18.539], [1.079, 9.317, 22.601], [1.52, 9.581, 19.15], [1.077, 5.82, 22.606], [8.643, 8.768, 17.542], [10.38, 4.21, 15.882], [2.551, 2.32, 23.985], [0.61, 6.172, 16.349], [9.093, 4.068, 24.362], [9.054, 2.325, 22.397], [6.31, 2.399, 18.749], [7.359, 7.782, 20.099], [3.806, 2.326, 22.401], [8.644, 0.903, 20.118], [10.464, 4.069, 22.89], [2.195, 2.095, 20.628], [2.266, 7.301, 19.813], [10.3, 0.666, 18.948], [7.756, 9.692, 20.626], [6.329, 9.318, 22.598], [2.082, 2.355, 16.233], [10.17, 3.951, 20.789], [3.805, 9.317, 22.404], [3.842, 4.069, 24.359], [9.051, 5.818, 22.405], [2.55, 5.818, 23.99], [3.254, 9.106, 20.252], [4.718, 7.532, 20.69], [5.874, 7.795, 18.85], [2.55, 9.318, 23.988], [7.181, 7.094, 15.104], [9.093, 0.572, 24.352], [9.091, 7.569, 24.363], [7.799, 9.318, 23.986], [5.252, 4.33, 20.774], [10.467, 0.57, 22.884], [6.652, 4.068, 24.411], [3.801, 5.818, 22.403], [7.801, 2.32, 23.982], [3.841, 7.568, 24.358], [5.217, 0.57, 22.887], [6.654, 0.571, 24.411], [1.401, 4.068, 24.417], [0.708, 3.19, 17.398], [7.799, 5.818, 23.988], [8.06, 4.912, 19.085], [5.345, 0.696, 18.84], [1.404, 0.57, 24.411], [1.401, 7.571, 24.421], [6.651, 7.57, 24.414], [8.283, 5.433, 15.924], [6.084, 0.404, 20.805], [9.587, 2.346, 18.044], [5.213, 4.069, 22.886], [9.053, 9.315, 22.403], [10.483, 5.896, 14.322], [10.332, 7.232, 20.731], [1.079, 2.321, 22.598], [5.214, 7.567, 22.887], [7.139, 2.369, 15.868], [3.781, 5.527, 20.292], [0.616, 0.784, 20.888], [1.024, 0.762, 13.673], [3.785, 1.198, 14.608], [4.458, 9.208, 18.718], [0.613, 8.108, 19.406], [6.006, 5.566, 12.143], [7.6, 2.253, 14.246], [10.149, 9.716, 14.435], [7.684, 2.963, 20.464], [9.722, 10.276, 16.99], [4.638, 6.086, 18.264], [3.647, 6.544, 13.171], [8.067, 0.554, 13.785], [5.513, 5.762, 15.644], [8.065, 5.822, 13.645], [2.52, 5.581, 16.386], [4.096, 6.29, 16.505], [4.342, 1.284, 17.228], [2.694, 0.407, 13.491], [8.88, 8.056, 15.633], [1.454, 6.457, 12.456], [6.734, 4.089, 17.198], [2.512, 4.057, 20.333], [2.444, 10.207, 16.27]]}, "run_times": ["melt and quench of 2 cells with the learned potential PET-MAD, 64 runs (166 atoms): 2,904 to 7,029 s each on 4 vCPUs (AMD EPYC, Intel Xeon).", "r²SCAN relaxation, 128 runs (166 atoms): 100 to 1,535 s each on 16 vCPUs (AMD EPYC, Intel Xeon).", "HSE06 single point, 4 runs (166 atoms): 404 to 807 s each on 16 vCPUs (AMD EPYC, Intel Xeon)."]}